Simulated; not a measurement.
{"formula": "ZnCr2S4", "space_group": "Fd-3m", "property": "the electronic and static permittivities, Born charges and optical vibrations at Γ", "method": {"name": "the dielectric response, starting from the crystal as relaxed in r²SCAN+D3", "program": "our DFT code", "run_in": "r²SCAN+D3, with HSE06's ε∞", "as_run": ["Our DFT code calculated the vibrations at Γ and the Born charges in r²SCAN+D3, from the forces and the Berry phases with atoms moved, for the relaxed crystal, in its magnetic order. Perturbation theory here doesn't take that functional with spin, so the electronic permittivity is HSE06's, on the same structure. In our tests HSE06's electronic permittivity was 5% below the measured one in MnO, and 7 to 25% below PBEsol+U's in four oxides."], "by_quantity": ["birefringence: HSE06, on the structure from r²SCAN+D3, of the electrons alone, at long wavelengths; in size", "electronic permittivity: HSE06, on the structure from r²SCAN+D3", "refractive index: HSE06, on the structure from r²SCAN+D3, of the electrons alone, at long wavelengths"], "in_general": "Perturbation theory gives the electronic permittivity and, except in most magnets, the Born charges. Where it can't take the ground state's functional, another stands in. Harmonic vibrations give the ions' part. Against measurements, r²SCAN's electronic permittivity was typically 5% off (HSE06's 2%), at worst 31% high or 66% low, and the top frequency 3%. Across 120 crystals, r²SCAN's static permittivity was typically 4% off below 20, and 21% above. Our DFT code gives the electrons' response and force constants. A repeat uses VASP. Our own scripts take slopes where runs give only forces or Berry phases, impose symmetry and sum rules, find the modes, and apply Gonze and Lee's formulas."}, "notes": ["Our DFT code calculated the vibrations at Γ and the Born charges in r²SCAN+D3, from the forces and the Berry phases with atoms moved, for the relaxed crystal, in its magnetic order. Perturbation theory here doesn't take that functional with spin, so the electronic permittivity is HSE06's, on the same structure. In our tests HSE06's electronic permittivity was 5% below the measured one in MnO, and 7 to 25% below PBEsol+U's in four oxides."], "caution": "Some of these results are doubtful; see the notes after them.", "values": {"electronic_permittivity": "7.44 (in HSE06, on the structure from r²SCAN+D3)", "static_permittivity": 10.1, "refractive_index": "2.728 (in HSE06, on the structure from r²SCAN+D3)", "birefringence": "0 (in HSE06, on the structure from r²SCAN+D3)", "lowest_optical_vibration_at_Γ_in_cm⁻¹": "130 (in r²SCAN+D3)", "highest_vibration_at_Γ_without_the_longitudinal_shift_in_cm⁻¹": "393 (in r²SCAN+D3)", "highest_vibration_at_Γ_with_the_longitudinal_shift_in_cm⁻¹": 399}, "structure": {"origin_choice": 2, "cell": {"a": 9.967}, "sites": [["Zn", "8a", 0.125, 0.125, 0.125], ["Cr", "16d", 0.5, 0.5, 0.5], ["S", "32e", 0.2592, 0.2592, 0.2592]], "relaxed_in": "r²SCAN+D3", "starting_structure": "a measured one from the Crystallography Open Database"}, "notes_on_the_results": {"notes": ["Electronic permittivity ε∞, with the ions held: 7.44. Well below the gap and above the vibrations, the mean gives a refractive index of 2.728.", "Born charges in e, as means over directions: Zn +2.20, Cr +2.28 (principal values +1.69, +1.69 and +3.46), S −1.69.", "Static permittivity, with the ions free and the cell held: 10.1. Of the 2.67 that the ions add to the mean, 1.61 comes from the vibration at 332 cm⁻¹ (kinetic energy 53% Cr and 47% S), 0.47 from that at 376 cm⁻¹ (62% S and 36% Cr) and 0.43 from that at 130 cm⁻¹ (52% Zn, 24% Cr and 23% S). The polar vibrations' mean frequency, weighted by what each adds and taken over inverse squares, is 242 cm⁻¹.", "Optical vibrations at Γ, without the longitudinal shift, in cm⁻¹: 130* (×3), 134 (×3), 140 (×3), 213 (×2), 247 (×3), 258* (×3), 259 (×2), 295 (×3), 309 (×3), 313, 314 (×2), 332* (×3), 351 (×3), 376* (×3), 385, 393. Those marked * are infrared-active. The lowest one's kinetic energy is 52% Zn, 24% Cr and 23% S, and the highest one's 100% S. With the field that a long polar wave brings, the highest frequency in any direction is 399 cm⁻¹, and that vibration's kinetic energy is 59% S and 36% Cr.", "For comparison, the crystal was relaxed again and calculated wholly in PBEsol, with a U of 2.8 eV on Cr, without dispersion forces. Its volume there is 0.4% smaller. That gives a mean electronic permittivity of 9.45 and a static one of 11.5, with the lowest vibration at 126 cm⁻¹."], "on_the_method": {"caveats": ["D3's coefficients change steeply with this crystal's size, which may have given it a false cell, energy, modulus or magnetic order."]}}, "run_times": {"this_calculation": ["Our DFT code, r²SCAN+D3 finite-difference Γ-point phonons with their ground state (14 atoms, 5×5×5 k-mesh, spin-polarised): 39 s on 16 vCPUs (AMD EPYC).", "Our DFT code, r²SCAN+D3 single point with Berry-phase polarisation (14 atoms, 6×6×6 k-mesh, spin-polarised): 52 s on 4 vCPUs (AMD EPYC).", "Our DFT code, r²SCAN+D3 single point with Berry-phase polarisation, 4 runs (14 atoms, 6×6×6 k-mesh, spin-polarised): 56 s to 2.7 min each on 16 vCPUs, summing to 6.1 min.", "Our DFT code, HSE06 single point (14 atoms, 3×3×3 k-mesh, spin-polarised): 36 s on 16 vCPUs (Intel Xeon).", "Our DFT code, HSE06 DFPT permittivity and Born charges with their ground state (14 atoms, 3×3×3 k-mesh, 6×6×6 k-mesh for the field's response in a reduced basis, 2×2×2 k-mesh for the exact exchange in that response, spin-polarised): 11 min on 32 vCPUs (Intel Xeon).", "Our DFT code, PBEsol+U single point, 2 runs (14 atoms, spin-polarised): 6 s (4×4×4 k-mesh) and 9 s (6×6×6 k-mesh) on 4 vCPUs (AMD EPYC).", "Our DFT code, PBEsol+U relaxation (14 atoms, 4×4×4 k-mesh, spin-polarised, 5 steps): 10 s on 4 vCPUs (AMD EPYC).", "Our DFT code, PBEsol+U single point with band energies, 2 runs (14 atoms, 6×6×6 k-mesh, spin-polarised): 8 s (bands at 2 k-points) and 13 s (bands at 20 k-points) on 4 vCPUs (AMD EPYC).", "Our DFT code, PBEsol+U DFPT Γ-point phonons, permittivity and Born charges with their ground state (14 atoms, 5×5×5 k-mesh, 8×8×8 k-mesh for the field's response in a reduced basis, spin-polarised): 4.0 min on 16 vCPUs (Intel Xeon).", "Together these used 9.2 vCPU-hours."]}}